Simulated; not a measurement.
{"formula": "Ba2Y2Ge4O13", "space_group": "C2/c", "property": "refractive index and optical absorption", "method": {"name": "r²SCAN by independent particles, moved to HSE06's gap, without excitons, local fields, phonons or spin–orbit coupling", "program": "dft", "known_error": "In our tests on 54 crystals with direct gaps over 1.2 eV, it missed the refractive index measured below the gap by 3% on average, while Abbe numbers were about a quarter too high, and absorption near the edge was often only half the measured."}, "notes": ["The remaining notes are on the crystal's structure and ground state.", "The gap in r²SCAN is typically 20 to 30% too narrow, by our tests."], "values": {"refractive_index_at_long_wavelengths": 1.8, "electronic_permittivity": 3.23, "refractive_index_at_589_nm": 1.82, "refractive_index_at_589_nm_by_polarisation": {"at 29° from a": 1.8, "at 14° from c": 1.82, "along b": 1.84}, "birefringence_at_long_wavelengths": 0.036, "birefringence_at_589_nm": 0.037, "abbe_number": 51, "onset_of_direct_absorption_at_1_per_μm_eV": 5.66, "onset_above_band_gap_eV": 0.16, "onset_of_direct_absorption_at_10_per_μm_eV": 6.6, "direct_absorption_at_589_nm_per_μm": 0, "efficiency_of_an_ideal_solar_cell_0.5_μm_thick_by_direct_absorption_percent": 0.0}, "structure": {"cell": {"a": 12.972, "b": 5.357, "c": 17.991, "beta": 105.04}, "sites": [["Ba", "8f", 0.1566, 0.0043, 0.3327], ["Y", "8f", 0.1127, 0.0099, 0.0858], ["Ge", "8f", 0.0656, 0.4572, 0.6822], ["Ge", "8f", 0.1226, 0.4688, 0.4638], ["O", "4e", 0, 0.6643, 0.25], ["O", "8f", 0.0203, 0.3313, 0.9045], ["O", "8f", 0.0673, 0.1696, 0.4677], ["O", "8f", 0.0749, 0.2236, 0.1876], ["O", "8f", 0.1623, 0.3902, 0.0531], ["O", "8f", 0.1738, 0.2607, 0.6932], ["O", "8f", 0.213, 0.4435, 0.4075]], "relaxed_in": "r²SCAN", "starting_structure": "a guess, made by putting other elements into another crystal's structure, and relaxing or resizing it with learned potentials"}, "ground_state": {"method": "r²SCAN", "program": "dft", "energy_above_hull_meV_per_atom": 0, "magnetic_order": "none"}, "notes_on_the_results": {"notes": ["Every transition is moved up by 1.11 eV, which makes the least direct gap 5.50 eV, as in HSE06. That is also its band gap.", "The transition across r²SCAN's least direct gap, at Γ, is forbidden or nearly so: its Kane energy 2|p|²/m is under 0.01 eV. The first transition at that point whose mean Kane energy is 1 eV or more lies 0.11 eV higher.", "Some polarisation reaches 1 per μm at 5.63 eV, and at 5.95 eV all of them do, a spread of 0.32 eV. The first polarisation lies at 9° from a and the last at 34° from c, 80° apart.", "Up to 13 eV, the mean ε₂, smoothed by 0.1 eV, has peaks of 3.8 at 8.4 eV and 3.7 at 11.7 eV.", "The onsets share the error of HSE06's gap. In our tests on crystals other than halides to which it gave 4 to 6 eV, HSE06 missed 14 measured band gaps by 0.4 eV on average, nearly always too narrow, and 28 edges of absorption by as much, either way."]}, "run_times": {"this_property": ["HSE06 single point with band energies (42 atoms, 12 k-points, bands at 3 k-points): 44 s on 16 vCPUs (AMD EPYC).", "r²SCAN single point with independent-particle optics (42 atoms, 36 k-points, 344 bands, k·p interpolation between the k-points): 61 s on 16 vCPUs (AMD EPYC).", "r²SCAN single point with independent-particle optics (42 atoms, 36 k-points, 1 k-point for the optics, 113 empty bands): 29 s on 16 vCPUs (AMD EPYC).", "Together these used 36 vCPU-minutes."]}}